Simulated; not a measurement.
{"formula": "CaCO3", "space_group": "R-3c", "property": "surface energy and band edges", "of": {"face": "(0 0 0 1)", "termination": "half a plane of Ca, with CO3 at 1.41 Å beneath it as cut"}, "method": {"name": "r²SCAN on a slab, with HSE06 for the band edges that are marked so", "program": "dft", "known_error": "In our tests on ten faces, ionisation energies were on average 0.4 eV off in HSE06 and 0.8 in r²SCAN, and up to 1.1 and 1.7 too low (MgO), and seven faces' affinities 0.3 and 0.4 eV off on average, and up to 0.9 and 1.2; the surface energy is untested."}, "notes": ["The cut leaves half of one plane on each side, and a face that ends in a whole plane can have very different values.", "The cut breaks 13.8 Ca–O (2.36 Å) bonds per nm², for the two new faces together.", "The slab is bare and stoichiometric. A learned potential (PET-OMat) chose its cut and starting positions, from which r²SCAN relaxed it, with its middle held. A reconstruction may have been missed.", "The remaining notes are on the crystal's structure and ground state.", "The gap in r²SCAN is typically 20 to 30% too narrow, by our tests."], "caution": "Some of these results are doubtful; see the notes after them.", "values": {"surface_energy_J_per_m2": 0.78, "ionisation_energy_eV": 5.79, "electron_affinity_eV": -0.01, "ionisation_energy_hse06_eV": 6.71, "electron_affinity_hse06_eV": -0.42, "tensile_surface_stress_averaged_over_directions_N_per_m": 0.7, "outer_atoms_move_out_from_slab_middle_A": {"Ca": -0.24}}, "measured": ["Measured on CaCO3 (R-3c): surface energy 0.23 J/m² (single crystal, 298 K).", "Measured on CaCO3 (R-3c): surface energy 0.23 J/m² (experimental)."], "structure": {"cell": {"a": 5.004, "c": 16.967}, "sites": [["Ca", "6b", 0, 0, 0], ["C", "6a", 0, 0, 0.25], ["O", "18e", 0.2571, 0, 0.25]], "relaxed_in": "r²SCAN", "starting_structure": "a measured one from the Crystallography Open Database", "slab": {"atoms": 80, "thickness_A": 22.6, "surface_cell": {"a": 5.0, "b": 8.67, "gamma": 90.0}}}, "ground_state": {"method": "r²SCAN", "program": "dft", "energy_above_hull_meV_per_atom": 0, "magnetic_order": "none"}, "notes_on_the_results": {"notes": ["Relaxing moves O atoms by up to 1.9 Å, so the values are of a face that has rearranged, and may no longer end as it was cut.", "The slab's lowest empty level lies 0.6 eV below the crystal's conduction band. It isn't counted as a state of the face, since it is bound by under 0.7 eV, if at all, and so probably spreads into the vacuum."]}, "run_times": {"this_property": ["The learned potential PET-OMat, first guess at the structure, which DFT may not use (10 atoms): 11 s on 4 vCPUs (AMD EPYC).", "The learned potential PET-OMat, screening and relaxations of candidate slabs, 3 runs (at most 128 atoms): from 1.8 min (1 face) to 12 min (13 faces) on 16 vCPUs, summing to 16 min.", "r²SCAN relaxation in a fixed cell, 6 runs (8 k-points, cell with vacuum): from 24 s (40 atoms, 5 steps) to 89 s (100 atoms, 9 steps) on 16 vCPUs, summing to 4.6 min.", "r²SCAN single point, 8 runs (cell with vacuum): from 13 s (60 atoms, 6 k-points) to 34 s (100 atoms, 8 k-points) on 16 vCPUs, summing to 2.7 min.", "r²SCAN single point, 4 runs: from 4 s (10 atoms, 96 k-points) to 26 s (40 atoms, 6 k-points, cell with vacuum) on 4 vCPUs, summing to 63 s.", "r²SCAN single point with band energies, 3 runs (cell with vacuum): from 67 s (80 atoms, 12 k-points, bands at 29 k-points) to 2.2 min (60 atoms, 12 k-points, bands at 22 k-points) on 16 vCPUs, summing to 5.1 min.", "r²SCAN single point with band energies, 2 runs (10 atoms, bands at 1 k-point): 5 s (50 k-points) and 5 s (4×4×4 k-mesh) on 4 vCPUs (Intel Xeon).", "HSE06 single point with band energies (10 atoms, 50 k-points, bands at 4 k-points): 9 s on 16 vCPUs (Intel Xeon).", "HSE06 single point, 3 runs (6 k-points, cell with vacuum): from 2.5 min (40 atoms) to 21 min (60 atoms) on 16 vCPUs, summing to 35 min.", "Together these used 17 vCPU-hours.", "These runs were for 3 cuts of its faces together."]}}